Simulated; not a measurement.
{"formula": "Cu3PSe3S", "space_group": "Cm", "property": "self-trapping of a carrier as a small polaron", "of": {"carrier": "hole"}, "method": {"name": "r²SCAN supercell at one k-point, searched from several distortions in PBEsol, with the carrier's self-interaction avoided by taking its energy from an orbital of the distorted, neutral cell and its forces from a run with a twentieth of it", "program": "VASP 6.6.1, with our DFT code for the permittivities", "known_error": "In 34 cases in oxides and halides, of which only three were free holes, it agreed with measurement on whether a carrier traps itself."}, "notes": ["Only a few of the crystal's bonds and sites were distorted, so a trap elsewhere isn't ruled out.", "The remaining notes are on the crystal's structure and ground state.", "r²SCAN puts Cu's and Ag's filled d levels too high, so such a compound's gap is typically 0.6 to 1.1 eV too narrow, and can close."], "structure": {"cell": {"a": 7.631, "b": 7.695, "c": 6.525, "beta": 125.21}, "sites": [["Cu", "2a", 0, 0, 0], ["Cu", "4b", 0.0215, 0.2646, 0.5257], ["P", "2a", 0.5215, 0, 0.0083], ["Se", "2a", 0.1551, 0, 0.7593], ["Se", "4b", 0.1388, 0.2603, 0.2568], ["S", "2a", 0.6315, 0, 0.7748]], "relaxed_in": "r²SCAN", "starting_structure": "a calculated one from the Open Quantum Materials Database"}, "values": {"trapping_energy_eV": 0.0}, "ground_state": {"method": "r²SCAN", "program": "our DFT code", "energy_above_hull_meV_per_atom": 11, "magnetic_order": "none"}, "notes_on_the_results": {"notes": ["The supercell has 48 atoms, and its images lie 10.1 Å apart. In that cell, at one mean-value k-point, away from Γ, VASP relaxed seven starting distortions with PBEsol, in which none bound the hole, and then the likeliest of them with r²SCAN. In r²SCAN, at that k-point, the undistorted cell's highest filled orbital is 61% on Cu, 31% on Se and 7% on S, counting only what lies within spheres about the atoms.", "No self-trapped hole was found. From the likeliest starting structure it spread too far to count as localised in both functionals, even when the forces that it exerts on the atoms were artificially increased. So the trapping energy is given as 0. A large polaron, wider than the cell, isn't ruled out.", "A starting distortion around a single atom was calculated for Cu, Se and S, and for no other element. A lower state may have been missed, since the starting structures covered one of the two sites of Se.", "The remaining notes are on the crystal's structure and ground state.", "The crystal lies 11 meV per atom above another structure of this formula, one from our own calculations in space group Pmn2_1."]}, "run_times": {"this_property": ["Our DFT code, r²SCAN single point (8 atoms, 60 k-points): 7 s on 4 vCPUs (Intel Xeon 6975P-C).", "Our DFT code, r²SCAN DFPT permittivity and Born charges with their ground state (8 atoms, 60 k-points): 2.8 min on 16 vCPUs (AMD EPYC).", "Our DFT code, r²SCAN DFPT Γ-point phonons with their ground state (8 atoms, 60 k-points): 11 min on 16 vCPUs (AMD EPYC)."]}}